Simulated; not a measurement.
{"formula": "La2Ti2O7", "space_group": "Cmc2_1", "property": "infrared spectrum", "method": {"name": "r²SCAN, from the harmonic vibrations at Γ and the Born charges", "program": "dft", "known_error": "In our tests of r²SCAN on 200 measured infrared and Raman lines of 41 crystals, half of the frequencies were within 1.6% and nine in ten within 7%, soft ones worst, but no intensity was compared with a measurement."}, "notes": ["By symmetry, the optical modes are 11A2, seen in Raman spectra alone; and 21A1 + 10B1 + 21B2, seen in both Raman and infrared spectra.", "The lines are at their harmonic, transverse frequencies. Stability away from Γ wasn't calculated. Only some are described one by one, mostly the strongest. Intensities are areas, averaged over directions and for a mole of the formula as it's written. A relative one has the largest as 100. Brackets give the direction of the field that is absorbed. Only the main shares of the kinetic energy are given. A line with no motion named may still stretch bonds.", "The remaining notes are on the crystal's structure and ground state.", "A real form can lie above another if it is made at high pressure or temperature. DFT can also misrank two forms, as r²SCAN puts rutile above anatase, and hcp Co above bcc.", "In a wide-gap oxide of Ti, V, Nb, Ta, Mo or W, the gap in r²SCAN is typically 0 to 15% below the measured edge of absorption, by our tests."], "caution": "The crystal's structure or ground state is in some doubt; see the notes after the results.", "structure": {"cell": {"a": 3.907, "b": 25.594, "c": 5.584}, "sites": [["La", "4a", 0, 0.0524, 0], ["La", "4a", 0, 0.2021, 0.4176], ["Ti", "4a", 0, 0.337, 0.4587], ["Ti", "4a", 0, 0.4391, 0.9979], ["O", "4a", 0, 0.0497, 0.5283], ["O", "4a", 0, 0.1535, 1.0007], ["O", "4a", 0, 0.2805, 0.6738], ["O", "4a", 0, 0.2977, 0.194], ["O", "4a", 0, 0.3829, 0.8102], ["O", "4a", 0, 0.4077, 0.3177], ["O", "4a", 0, 0.4889, 0.7384]], "relaxed_in": "r²SCAN", "starting_structure": "a calculated one from the Materials Project"}, "values": {"infrared_active_lines": 52, "strongest_line_cm-1": 211, "its_intensity_km_per_mol": 3209, "total_intensity_km_per_mol": 16005, "highest_polar_longitudinal_frequency_cm-1": 832, "lines": [{"frequency_cm-1": 48, "symmetry": "B2 (∥ b)", "relative_intensity": 6, "raman_active": true, "kinetic_energy": "La 51%, O 29%, Ti 20%"}, {"frequency_cm-1": 133, "symmetry": "B1 (∥ a)", "relative_intensity": 38, "raman_active": true, "kinetic_energy": "Ti 60%, La 24%, O 16%"}, {"frequency_cm-1": 140, "symmetry": "A1 (∥ c)", "relative_intensity": 27, "raman_active": true, "kinetic_energy": "La 51%, O 42%"}, {"frequency_cm-1": 211, "symmetry": "B1 (∥ a)", "relative_intensity": 100, "raman_active": true, "kinetic_energy": "Ti 58%, O 41%", "motion": "stretches Ti–O"}, {"frequency_cm-1": 294, "symmetry": "B1 (∥ a)", "relative_intensity": 26, "raman_active": true, "kinetic_energy": "O 89%"}, {"frequency_cm-1": 362, "symmetry": "A1 (∥ c)", "relative_intensity": 37, "raman_active": true, "kinetic_energy": "O 68%, Ti 31%"}, {"frequency_cm-1": 388, "symmetry": "B2 (∥ b)", "relative_intensity": 56, "raman_active": true, "kinetic_energy": "O 52%, Ti 46%"}, {"frequency_cm-1": 534, "symmetry": "B2 (∥ b)", "relative_intensity": 18, "raman_active": true, "kinetic_energy": "O 92%", "motion": "stretches Ti–O"}, {"frequency_cm-1": 538, "symmetry": "A1 (∥ c)", "relative_intensity": 40, "raman_active": true, "kinetic_energy": "O 71%, Ti 28%", "motion": "stretches Ti–O"}, {"frequency_cm-1": 816, "symmetry": "A1 (∥ c)", "relative_intensity": 2, "raman_active": true, "kinetic_energy": "O 80%, Ti 19%", "motion": "stretches Ti–O"}], "all_absorbing_lines_cm-1": [48, 59, 72, 74, 87, 93, 113, 128, 133, 140, 142, 172, 173, 182, 204, 210, 211, 217, 218, 240, 246, 261, 278, 288, 294, 304, 325, 343, 344, 362, 369, 388, 406, 410, 418, 432, 442, 463, 486, 492, 501, 534, 538, 539, 572, 609, 624, 645, 735, 774, 795, 816], "their_relative_intensities": [6, 0, 3, 3, 7, 3, 6, 6, 38, 27, 4, 0, 3, 1, 0, 0, 100, 5, 0, 3, 0, 5, 0, 0, 26, 2, 7, 3, 7, 37, 1, 56, 0, 1, 8, 1, 7, 8, 5, 1, 0, 18, 40, 16, 2, 5, 0, 5, 12, 6, 3, 2]}, "ground_state": {"method": "r²SCAN", "program": "dft", "energy_above_hull_meV_per_atom": 6, "magnetic_order": "none"}, "notes_on_the_results": {"notes": ["The Born charges, as means over directions and each element's atoms, are 4.36 for La, 5.45 for Ti and −2.80 for O.", "The remaining notes are on the crystal's structure and ground state.", "The crystal lies 6 meV per atom above another structure of this formula, a measured one (COD 1001022) in space group P2_1."]}, "run_times": {"this_property": ["r²SCAN DFPT Γ-point phonons, permittivity and Born charges with their ground state (22 atoms, 40 k-points, 120-point k-mesh for the field's response in a reduced basis): 14 min on 16 vCPUs (AMD EPYC)."]}}